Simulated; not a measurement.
{"formula": "IrSi", "space_group": "Pnma", "property": "relaxed structure and ground state", "method": {"name": "optB86b-vdW", "program": "VASP 6.6.1", "in_general": "The crystal is relaxed with density functional theory in VASP, a plane-wave PAW code, using optB86b-vdW, a nonlocal van der Waals functional, with spin. DFT starts from a learned potential's guess (PET-MAD or PET-OMat) where that lies near the starting structure, and from the starting structure too where the guess goes far. A few collinear magnetic orders are tried wherever a moment survives, and the relaxation keeps the starting symmetry unless such an order lowers it. All this is at 0 K, for perfectly ordered crystals, without zero-point energy, spin–orbit coupling or a Hubbard U. VASP gives the energies, forces and stresses, and our own optimiser moves the atoms and the cell, with the stress corrected for the finite cutoff."}, "values": {"volume_Å3_per_atom": 14.28, "density_g_per_cm3": 12.81, "formation_energy_eV_per_atom": -0.651, "band_gap_eV": 0.0, "magnetic_order": "none"}, "structure": {"cell": {"a": 5.558, "b": 3.274, "c": 6.276}, "sites": [["Ir", "4c", 0.0031, 0.25, 0.2047], ["Si", "4c", 0.1826, 0.25, 0.564]], "relaxed_in": "optB86b-vdW", "starting_structure": "a measured one from the Crystallography Open Database", "before_relaxation": {"space_group": "Pnma", "cell": {"a": 5.558, "b": 3.211, "c": 6.273}, "sites": [["Ir", "4c", 0.005, 0.25, 0.2], ["Si", "4c", 0.19, 0.25, 0.57]]}}, "measured": ["Measured at an unlisted temperature: a = 5.558 Å, b = 3.211 Å and c = 6.273 Å (Korst et al., Journal of Physical Chemistry 61, 1541, 1957; COD 1527672). The relaxed volume is 2.0% larger. In the measured cell, the relaxed fractional coordinates put every atom within 0.06 Å of its measured place."], "notes_on_the_results": {"notes": ["Relaxed IrSi: space group Pnma, 8 atoms in the primitive cell, 14.28 Å³ per atom, 12.81 g/cm³", "Neighbours: Ir has 6 Si at 2.42 to 2.55 Å and 4 Ir (2 at 2.84 and 2 at 3.05 Å). Si has 6 Ir at 2.42 to 2.55 Å and 2 Si at 2.73 Å.", "Formation energy: −0.651 eV per atom, from fcc Ir (space group Fm-3m) and Si (space group Fd-3m).", "Magnetism: no moments. No lower state came from starting with parallel spins.", "Band gap (optB86b-vdW): none, so it is a metal. The density of states at the Fermi level, averaged over about 0.1 eV, is 0.39 per eV per atom."]}, "run_times": {"this_calculation": ["VASP, optB86b-vdW single point, 4 runs (8 atoms): from 28 s (54 k-points, spin-polarised, light settings) to 65 s (224 k-points, spin-polarised, light settings) on 16 vCPUs, summing to 2.9 min.", "The learned potential PET-OMat, finite-difference Hessian to precondition DFT's relaxation, 2 runs (8 atoms): 11 s each on 4 vCPUs (Intel Xeon).", "VASP, optB86b-vdW relaxation, 2 runs (8 atoms): 2.2 min (400 k-points, 3 steps) and 2.4 min (168 k-points, 6 steps) on 16 vCPUs (Intel Xeon).", "VASP, optB86b-vdW single point with band energies (8 atoms, 400 k-points, bands at 198 k-points): 56 s on 16 vCPUs (AMD EPYC).", "Together these used 2.3 vCPU-hours."]}}